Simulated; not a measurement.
{"formula": "MgAuGa", "space_group": "F-43m", "property": "orbital make-up of the electronic states", "method": {"name": "r²SCAN, with Löwdin's projections of the states", "program": "our DFT code", "known_error": "In our tests on 61 crystals, our DFT code and VASP agreed within 0.05 eV on a centre and 1 point on a share nine times in ten, but another choice of orbitals often changes a share by 10 to 60% of itself, and typically moves a centre by 0.1 eV, or by 0.3 for an early metal's d and 0.7 for a metal's p."}, "notes": ["Our DFT code projects the states on free atoms' orbitals, made orthogonal by Löwdin's method, and our own script averages over energy, so counts and shares are approximate.", "A shell's centre is the mean energy of the middle 80% of its filled states, over all its element's atoms, and its marks are the means around their 10% and 90% points. Its count includes its share of the bonds, so a formally empty shell has one too.", "Energies are from the Fermi level, and states are counted down to −12 eV, or −17 for Ga 4s and Ga 4p. A shell may have gaps between its marks, so its centre is a mean and needn't be a level. Weight in a distant band can pull a mark far out, and the centre too.", "Densities of states are of both spins, and are converged to about 5%, except beside narrow peaks and in dips. Those at the Fermi level are averaged over about 0.1 eV, so beside a steep edge they take in its tail.", "The rest of the states lies in shells that aren't named, such as most elements' outer s, or in no orbital, as between the atoms. Most metals' empty p shells aren't projected on, so their neighbours' counts and shares take in part of that weight.", "These states are calculated without spin–orbit coupling, which would split Au 5d."], "values": {"filled_shells": {"Au 5d": {"electrons_per_atom": 9.7, "centre_eV": -5.33, "lower_mark_eV": -6.1, "upper_mark_eV": -4.5}, "Ga 4s": {"electrons_per_atom": 1.6, "centre_eV": -6.1, "lower_mark_eV": -8.6, "upper_mark_eV": -1.7}, "Ga 4p": {"electrons_per_atom": 2.7, "centre_eV": -2.8, "lower_mark_eV": -6.3, "upper_mark_eV": -0.4}}, "states_at_the_fermi_level_per_eV_per_atom": 0.37, "mean_states_per_eV_per_atom_in_ranges_from_the_fermi_level": {"−1.5 to 0 eV": 0.38, "−0.3 to 0 eV": 0.39, "0 to 0.3 eV": 0.37, "0 to 1.5 eV": 0.32}, "shares_at_the_fermi_level_percent": {"Ga 4p": 64, "Au 5d": 7, "Ga 4s": 7, "the rest": 22}, "states_at_the_fermi_level_per_eV_per_atom_of_its_element": {"Au 5d": 0.078, "Ga 4s": 0.073, "Ga 4p": 0.72}}, "structure": {"cell": {"a": 6.196}, "sites": [["Mg", "4a", 0, 0, 0], ["Au", "4c", 0.25, 0.25, 0.25], ["Ga", "4b", 0.5, 0.5, 0.5]], "relaxed_in": "r²SCAN", "starting_structure": "a calculated one from the Alexandria database"}, "ground_state": {"method": "r²SCAN", "program": "our DFT code", "energy_above_hull_meV_per_atom": 21, "magnetic_order": "none"}, "notes_on_the_results": {"notes": ["Within 1.5 eV of the Fermi level the density of states, per eV and atom and averaged over about 0.1 eV, is highest (0.44) at −0.85 eV. Within 1.5 eV of the Fermi level it is lowest (0.22) at the upper end of that range.", "The remaining notes are on the crystal's structure and ground state.", "The crystal lies 21 meV per atom above another structure of this formula, a measured one (COD 2019455) in space group P-62m."]}, "run_times": {"this_property": ["Our DFT code, r²SCAN single point with density of states (3 atoms, 10×10×10 k-mesh, 18×18×18 k-mesh for the density of states): 21 s on 4 vCPUs (Intel Xeon)."]}}